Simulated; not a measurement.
{"formula": "BiInSeS2", "space_group": "P2_1/m", "property": "effective masses", "method": {"name": "r²SCAN+rVV10 without spin–orbit coupling or phonons, as the bare bands' conductivity masses, averaged over each edge's carriers at 300 K", "program": "The DFT code and BoltzTraP2 26.3.1", "known_error": "Without spin–orbit coupling, masses in compounds of Tl, Pb, Bi, Po or At can be far off, and in our tests on two lead chalcogenides were about four times the measured ones or more."}, "notes": ["A carrier's mass is the harmonic mean over directions.", "The distance to the next band is the least at one k-point, among the states within 0.1 eV of the edge.", "Spin–orbit coupling on its heavy atoms can change the masses markedly.", "Coordinates of k are in the reciprocal axes of the conventional cell.", "The remaining notes are on the crystal's structure and ground state.", "Without spin–orbit coupling, the gap in r²SCAN+rVV10 of a compound of Pb, Bi or Po can be far wider than the real one, as it is in PbTe and Bi₂Te₃.", "With spin–orbit coupling a gap in r²SCAN+rVV10 is usually too narrow, so it needn't be nearer the real one than the gap without."], "caution": "Some of these results are doubtful; see the notes after them.", "structure": {"cell": {"a": 6.609, "b": 3.978, "c": 9.954, "beta": 92.11}, "sites": [["Bi", "2e", 0.1137, 0.25, 0.3564], ["In", "2e", 0.7354, 0.25, 0.9876], ["Se", "2e", 0.0738, 0.25, 0.8434], ["S", "2e", 0.4312, 0.25, 0.145], ["S", "2e", 0.7561, 0.25, 0.4747]], "relaxed_in": "r²SCAN+rVV10", "starting_structure": "a calculated one, made by putting other elements into a structure from the Materials Project or the Crystallography Open Database and relaxing it with the learned potential PET-OMat"}, "values": {"electron_mass_mₑ": 0.32, "electron_masses_by_direction_mₑ": {"along b": 0.19, "normal to the bc plane": 0.5, "along c": 0.54}, "electron_density_of_states_mass_mₑ": 0.52, "effective_density_of_conduction_states_at_300_K_per_cm3": 9.4e+18, "conduction_bottom_at": "near k = (0, 0, 0.33)", "distance_to_the_next_conduction_band_eV": 0.2, "hole_mass_mₑ": 1.2, "hole_masses_by_direction_mₑ": {"along b": 0.96, "at 2° from c": 1.1, "at 2° from the normal to the bc plane": 1.9}, "hole_density_of_states_mass_mₑ": 4.3, "effective_density_of_valence_states_at_300_K_per_cm3": 2.2e+20, "valence_top_at": "near k = (0.16, 0.24, 0.46)", "distance_to_the_next_valence_band_eV": 0.07}, "ground_state": {"method": "r²SCAN+rVV10", "program": "dft", "energy_above_hull_meV_per_atom": 46, "magnetic_order": "none"}, "notes_on_the_results": {"notes": ["HSE06 puts the valence top near k = (0.5, 0.17, −0.5), so the holes' masses may differ from these."]}, "run_times": {"this_property": ["r²SCAN+rVV10 single point with band energies, 6 runs (10 atoms, 36 k-points): from 7 s (bands at 64 k-points) to 15 s (bands at 320 k-points) on 16 vCPUs (AMD EPYC), summing to 71 s.", "r²SCAN+rVV10 single point with band energies (10 atoms, 36 k-points, bands at 2 k-points): 9 s on 4 vCPUs (AMD EPYC).", "BoltzTraP2, band interpolation and Boltzmann transport (10 atoms, 5 bands, 693 irreducible k-points): 22 s on 4 vCPUs (AMD EPYC).", "Together these used 21 vCPU-minutes."]}}